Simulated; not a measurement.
{"formula": "TaMo3Fe8", "space_group": "P3m1", "property": "orbital make-up of the electronic states", "method": {"name": "r²SCAN, with Löwdin's projections of the states", "program": "our DFT code", "known_error": "In our tests on 61 crystals, our DFT code and VASP agreed within 0.05 eV on a centre and 1 point on a share nine times in ten, but another choice of orbitals often changes a share by 10 to 60% of itself, and typically moves a centre by 0.1 eV, or by 0.3 for an early metal's d and 0.7 for a metal's p."}, "notes": ["Our DFT code projects the states on free atoms' orbitals, made orthogonal by Löwdin's method, and our own script averages over energy, so counts and shares are approximate.", "A shell's centre is the mean energy of the middle 80% of its filled states, over all its element's atoms, and its marks are the means around their 10% and 90% points. Its count includes its share of the bonds, so a formally empty shell has one too.", "Energies are from the Fermi level, and states are counted down to −12 eV, or −17 for Ta 5d and Mo 4d. A shell may have gaps between its marks, so its centre is a mean and needn't be a level. Weight in a distant band can pull a mark far out, and the centre too.", "Densities of states are of both spins, and are converged to about 5%, except beside narrow peaks and in dips. Those at the Fermi level are averaged over about 0.1 eV, so beside a steep edge they take in its tail.", "The rest of the states lies in shells that aren't named, such as most elements' outer s, or in no orbital, as between the atoms. Most metals' empty p shells aren't projected on, so their neighbours' counts and shares take in part of that weight.", "These states are calculated without spin–orbit coupling, which would split Ta 5d.", "The remaining notes are on the crystal's structure and ground state.", "r²SCAN puts the magnetic metals Cr, Fe and Co too low in energy beside many of their compounds, so one that has been made can seem unstable, most of all where that element is among its competing phases.", "r²SCAN can give a metal moments that are too large, or that the real one lacks, and can choose the wrong order."], "values": {"filled_shells": {"Ta 5d": {"electrons_per_atom": 4.0, "centre_eV": -2.47, "lower_mark_eV": -4.8, "upper_mark_eV": -0.6}, "Mo 4d": {"electrons_per_atom": 5.4, "centre_eV": -2.3, "lower_mark_eV": -4.7, "upper_mark_eV": -0.5}, "Fe 3d": {"electrons_per_atom": 6.7, "centre_eV": -2.73, "lower_mark_eV": -4.7, "upper_mark_eV": -0.9}}, "states_at_the_fermi_level_per_eV_per_atom": 0.58, "mean_states_per_eV_per_atom_in_ranges_from_the_fermi_level": {"−1.5 to 0 eV": 1.18, "−0.3 to 0 eV": 0.59, "0 to 0.3 eV": 0.74, "0 to 1.5 eV": 0.79}, "shares_at_the_fermi_level_percent": {"Fe 3d": 53, "Mo 4d": 30, "Ta 5d": 8, "the rest": 10}, "states_at_the_fermi_level_per_eV_per_atom_of_its_element": {"Ta 5d": 0.58, "Mo 4d": 0.69, "Fe 3d": 0.46}}, "structure": {"cell": {"a": 4.819, "c": 7.863}, "sites": [["Ta", "1a", 0, 0, 0], ["Mo", "1a", 0, 0, 0.3836], ["Mo", "1b", "1/3", "2/3", 0.4988], ["Mo", "1b", "1/3", "2/3", 0.8749], ["Fe", "1c", "2/3", "1/3", 0.4386], ["Fe", "1c", "2/3", "1/3", 0.9377], ["Fe", "3d", 0.4972, 0.5028, 0.1899], ["Fe", "3d", 0.8359, 0.1641, 0.6879]], "relaxed_in": "r²SCAN", "starting_structure": "a calculated one from the Alexandria database"}, "ground_state": {"method": "r²SCAN", "program": "our DFT code", "energy_above_hull_meV_per_atom": 119, "magnetic_order": "ferromagnetic"}, "notes_on_the_results": {"notes": ["Within 1.5 eV of the Fermi level the density of states, per eV and atom and averaged over about 0.1 eV, is highest (1.86) at −1.25 eV. Within 1.5 eV of the Fermi level it is lowest (0.47) at +1.35 eV."]}, "run_times": {"this_property": ["Our DFT code, r²SCAN single point with density of states (12 atoms, 405 k-points, 2,304-point k-mesh for the density of states, spin-polarised): 88 s on 16 vCPUs (AMD EPYC)."]}}